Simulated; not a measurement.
{"formula": "MnCo2Al4", "space_group": "R-3m", "property": "orbital make-up of the electronic states", "method": {"name": "r²SCAN, with Löwdin's projections of the states", "program": "our DFT code", "known_error": "In our tests on 61 crystals, our DFT code and VASP agreed within 0.05 eV on a centre and 1 point on a share nine times in ten, but another choice of orbitals often changes a share by 10 to 60% of itself, and typically moves a centre by 0.1 eV, or by 0.3 for an early metal's d and 0.7 for a metal's p."}, "notes": ["Our DFT code projects the states on free atoms' orbitals, made orthogonal by Löwdin's method, and our own script averages over energy, so counts and shares are approximate.", "A shell's centre is the mean energy of the middle 80% of its filled states, over all its element's atoms, and its marks are the means around their 10% and 90% points. Its count includes its share of the bonds, so a formally empty shell has one too.", "Energies are from the Fermi level, and states are counted down to −12 eV, or −17 for Al 3p. A shell may have gaps between its marks, so its centre is a mean and needn't be a level. Weight in a distant band can pull a mark far out, and the centre too.", "Densities of states are of both spins, and are converged to about 5%, except beside narrow peaks and in dips. Those at the Fermi level are averaged over about 0.1 eV, so beside a steep edge they take in its tail.", "The rest of the states lies in shells that aren't named, such as most elements' outer s, or in no orbital, as between the atoms. Most metals' empty p shells aren't projected on, so their neighbours' counts and shares take in part of that weight.", "The remaining notes are on the crystal's structure and ground state.", "r²SCAN puts the magnetic metals Cr, Fe and Co too low in energy beside many of their compounds, so one that has been made can seem unstable, most of all where that element is among its competing phases.", "r²SCAN can give a metal moments that are too large, or that the real one lacks, and can choose the wrong order."], "values": {"filled_shells": {"Mn 3d": {"electrons_per_atom": 5.8, "centre_eV": -2.84, "lower_mark_eV": -4.8, "upper_mark_eV": -1.0}, "Co 3d": {"electrons_per_atom": 8.1, "centre_eV": -1.63, "lower_mark_eV": -3.3, "upper_mark_eV": -0.6}, "Al 3p": {"electrons_per_atom": 2.3, "centre_eV": -3.71, "lower_mark_eV": -7.7, "upper_mark_eV": -0.9}}, "states_at_the_fermi_level_per_eV_per_atom": 0.33, "mean_states_per_eV_per_atom_in_ranges_from_the_fermi_level": {"−1.5 to 0 eV": 1.05, "−0.3 to 0 eV": 0.46, "0 to 0.3 eV": 0.28, "0 to 1.5 eV": 0.44}, "shares_at_the_fermi_level_percent": {"Co 3d": 50, "Al 3p": 26, "Mn 3d": 14, "the rest": 10}, "states_at_the_fermi_level_per_eV_per_atom_of_its_element": {"Mn 3d": 0.32, "Co 3d": 0.57, "Al 3p": 0.15}}, "structure": {"cell": {"a": 4.072, "c": 19.347}, "sites": [["Mn", "3a", 0, 0, 0], ["Co", "6c", 0, 0, 0.2584], ["Al", "6c", 0, 0, 0.1326], ["Al", "6c", 0, 0, 0.3897]], "relaxed_in": "r²SCAN", "starting_structure": "a calculated one from the Alexandria database"}, "ground_state": {"method": "r²SCAN", "program": "our DFT code", "energy_above_hull_meV_per_atom": 21, "magnetic_order": "antiferromagnetic"}, "notes_on_the_results": {"notes": ["Within 1.5 eV of the Fermi level the density of states, per eV and atom and averaged over about 0.1 eV, is highest (1.87) at the lower end of that range. Within 1.5 eV of the Fermi level it is lowest (0.23) at +0.50 eV."]}, "run_times": {"this_property": ["Our DFT code, r²SCAN single point with density of states (14 atoms, 10×10×10 k-mesh, 19×19×19 k-mesh for the density of states, spin-polarised): 62 s on 16 vCPUs (AMD EPYC)."]}}